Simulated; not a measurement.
{"formula": "TaVGe", "space_group": "P4/nmm", "property": "orbital make-up of the electronic states", "method": {"name": "r²SCAN, with Löwdin's projections of the states", "program": "our DFT code", "known_error": "In our tests on 61 crystals, our DFT code and VASP agreed within 0.05 eV on a centre and 1 point on a share nine times in ten, but another choice of orbitals often changes a share by 10 to 60% of itself, and typically moves a centre by 0.1 eV, or by 0.3 for an early metal's d and 0.7 for a metal's p."}, "notes": ["Our DFT code projects the states on free atoms' orbitals, made orthogonal by Löwdin's method, and our own script averages over energy, so counts and shares are approximate.", "A shell's centre is the mean energy of the middle 80% of its filled states, over all its element's atoms, and its marks are the means around their 10% and 90% points. Its count includes its share of the bonds, so a formally empty shell has one too.", "Energies are from the Fermi level, and states are counted down to −17 eV. A shell may have gaps between its marks, so its centre is a mean and needn't be a level. Weight in a distant band can pull a mark far out, and the centre too.", "Densities of states are of both spins, and are converged to about 5%, except beside narrow peaks and in dips. Those at the Fermi level are averaged over about 0.1 eV, so beside a steep edge they take in its tail.", "The rest of the states lies in shells that aren't named, such as most elements' outer s, or in no orbital, as between the atoms. Most metals' empty p shells aren't projected on, so their neighbours' counts and shares take in part of that weight.", "These states are calculated without spin–orbit coupling, which would split Ta 5d."], "caution": "The crystal's structure or ground state is in some doubt; see the notes after the results.", "values": {"filled_shells": {"Ta 5d": {"electrons_per_atom": 4.1, "centre_eV": -2.87, "lower_mark_eV": -6.8, "upper_mark_eV": -0.8}, "V 3d": {"electrons_per_atom": 4.0, "centre_eV": -2.08, "lower_mark_eV": -4.5, "upper_mark_eV": -0.7}, "Ge 4s": {"electrons_per_atom": 1.3, "centre_eV": -10.28, "lower_mark_eV": -11.3, "upper_mark_eV": -7.5}, "Ge 4p": {"electrons_per_atom": 3.1, "centre_eV": -4.23, "lower_mark_eV": -6.3, "upper_mark_eV": -2.3}}, "states_at_the_fermi_level_per_eV_per_atom": 0.46, "mean_states_per_eV_per_atom_in_ranges_from_the_fermi_level": {"−1.5 to 0 eV": 0.51, "−0.3 to 0 eV": 0.38, "0 to 0.3 eV": 0.65, "0 to 1.5 eV": 0.78}, "shares_at_the_fermi_level_percent": {"Ta 5d": 48, "V 3d": 40, "Ge 4p": 8, "Ge 4s": 1, "the rest": 4}, "states_at_the_fermi_level_per_eV_per_atom_of_its_element": {"Ta 5d": 0.66, "V 3d": 0.55, "Ge 4s": 0.01, "Ge 4p": 0.11}}, "structure": {"origin_choice": 2, "cell": {"a": 3.587, "c": 7.069}, "sites": [["Ta", "2c", 0.25, 0.25, 0.3632], ["V", "2a", 0.75, 0.25, 0], ["Ge", "2c", 0.25, 0.25, 0.7425]], "relaxed_in": "r²SCAN", "starting_structure": "a calculated one from the Open Quantum Materials Database"}, "ground_state": {"method": "r²SCAN", "program": "our DFT code", "energy_above_hull_meV_per_atom": 43, "magnetic_order": "antiferromagnetic", "kind_of_order_is_decided_in_this_method": false}, "notes_on_the_results": {"notes": ["Within 1.5 eV of the Fermi level the density of states, per eV and atom and averaged over about 0.1 eV, is highest (1.44) at the upper end of that range. Within 1.5 eV of the Fermi level it is lowest (0.38) at −0.15 eV.", "The remaining notes are on the crystal's structure and ground state.", "The crystal lies 43 meV per atom above another structure of this formula, one built by analogy with a form of TaFeGe, in space group Pnma.", "The magnetic order is undecided, since the lowest states are too close to rank with confidence. Only some starts reach its moments, and DFT often gives such a metal moments that the real one lacks, so this one's may not be real."]}, "run_times": {"this_property": ["Our DFT code, r²SCAN single point with density of states (6 atoms, 500 k-points, 3,240-point k-mesh for the density of states, spin-polarised): 42 s on 16 vCPUs (AMD EPYC)."]}}